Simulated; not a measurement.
{"conductor": "Al3Sc (L12)", "boundary": "Σ5 (310)[001] symmetric tilt boundary", "disorientation_deg": 36.9, "guest": "Ta in place of Sc", "series": ["The resistance that guests add to the Σ5 (310)[001] symmetric tilt boundary of Al3Sc (L12)", "The resistance that Ta adds to conductors' grain boundaries"], "method": "Landauer transmission at zero bias between two semi-infinite perfect crystals, from plane-wave PAW DFT in our DFT code, in r²SCAN, PBEsol and LAK (the meta-GGA of Lebeda, Aschebrock and Kümmel), all on one structure. The junction's potential comes from a slab of 156 atoms, with about 15 Å or more of each crystal, k-points that span 38 Å or more, a Gaussian smearing of 0.1 eV and no search for lower electronic states. Each crystal's potential comes from a bulk run of its own. The plane waves fade out smoothly around 330 eV in r²SCAN, 300 eV in PBEsol and 570 eV in LAK. The conductance per area, G, is averaged over the electrons' energies at 300 K, with the atoms at rest, and is summed over 577 inequivalent k-points in r²SCAN, which the program refined. With G₁ and G₂ the perfect crystals' ballistic conductances, the specific resistance is 1/G − (1/G₁ + 1/G₂)/2, a formula that takes the arriving electrons' directions to be randomised. 1 fΩ m² is 10⁻¹⁵ Ω m². Those sizes and methods are of the cell with 1.89 guests per nm². The clean boundary has the same cutoffs, in its own repeat.", "structure_found_by": "The clean boundary is flat, ordered and at 0 K. 14,203 trials on interatomic potentials, ranked by the learned potential PET-MAD, proposed its forms, at the crystal's own composition. r²SCAN relaxed the best in a periodic bicrystal, whose boundaries are about 15 Å apart, and this is the lowest that ended soundly, or the simplest that ties with it. It was then set between two perfect crystals at r²SCAN's lattice, which were held at the offset of that bicrystal's grains, and r²SCAN relaxed the 21 Å between them again, in a slab with about 7 Å or more of each. At 0.95 guests per nm², a learned potential proposed the guest's sites, r²SCAN relaxed 6 of them, and the lowest sound one was taken. Each denser cell starts from that site in a smaller repeat, with no new search, so it needn't be the lowest form at its coverage, and whether it would form wasn't calculated. Every cell was relaxed as a bicrystal with guests at one of its two boundaries, whose grains could part and slide, and then between perfect crystals as the clean one was. The guests are an ordered array, and not a random one. The dilute guest had no moment over 0.1 μB, so no cell has spin.", "tests": "On 15 ordered grain boundaries in 11 conductors, 25 Å of each crystal in the slab changed the resistance by at most 0.5%. Relaxing a region about 10 Å thicker around each of those boundaries changed its resistance by at most 2%. As a second code, SIESTA with TBtrans repeated 200 of our smaller ordered boundaries in PBEsol, on the same structures and by the same formula. Of those, 95 had a guest, and 183 were drawn at random. It gave no result on 2 more. Our DFT code's whole resistance differed from SIESTA's by a median 1.3%, and by at most 20%. In seven null tests, in which the guest was the host's own atom in a shaken supercell, the resistance came within 1.5% of the clean boundary's, and our margin for a real change is twice that. Without the refined run, what the guests add in the main method moved by a median 0.2% of the clean boundary's resistance, and by at most 3%, in 51 cells of 19 cases. A null test at copper's coherent twin was then 3.6% off, so without that run the margin is 7% at a boundary that reflects under a tenth.", "lab_check": "We found no usable measurement of what a known amount of an impurity adds to a boundary's resistance. On elemental metals' clean boundaries this method missed its lab check, as in earlier studies, since real polycrystals resisted up to several times as much.", "the_dilute_site": {"about": "In r²SCAN, PBEsol and RPBE, on r²SCAN's structures, scaled to each method's lattice, at a fixed length and at 0 K. A negative energy favours the boundary over the guest's lowest such site in the bulk. In 20 tests, twice the area moved such an energy by about 0.04 eV on average (3 to 6% of the mean size), and by 0.2 eV at most. The lab check above isn't of these energies.", "sort": "in place of Sc", "distance_from_the_boundary's_plane_A": 3.71, "segregation_energy_eV": {"r²SCAN": -0.48, "PBEsol": -0.46, "RPBE": -0.44}}, "by_coverage": [{"guests_per_nm2": 0.95, "guests'_spacing_along_their_rows_and_between_those_A": [8.2, 12.9], "doubts": ["Some of these results are doubtful; see the notes after them."], "results": {"r²SCAN": {"specific_resistance_fOhm_m2": 1.79, "conductance_per_fOhm_m2": 0.2846, "perfect_crystal's_ballistic_conductance_per_fOhm_m2": 0.579, "percent_of_channels_reflected": 50.8, "program's_estimate_of_the_k_sum's_error_in_the_conductance_percent": 0.7}, "PBEsol": {"specific_resistance_fOhm_m2": 1.75, "conductance_per_fOhm_m2": 0.2881, "perfect_crystal's_ballistic_conductance_per_fOhm_m2": 0.581, "percent_of_channels_reflected": 50.4, "program's_estimate_of_the_k_sum's_error_in_the_conductance_percent": 0.7}, "LAK": {"specific_resistance_fOhm_m2": 1.81, "conductance_per_fOhm_m2": 0.2826, "perfect_crystal's_ballistic_conductance_per_fOhm_m2": 0.577, "percent_of_channels_reflected": 51.1, "program's_estimate_of_the_k_sum's_error_in_the_conductance_percent": 0.7}}, "clean_boundary's_specific_resistance_fOhm_m2": {"r²SCAN": 1.79, "PBEsol": 1.76, "LAK": 1.81}, "added_resistance_fOhm_m2": {"r²SCAN": -0.01, "PBEsol": -0.01, "LAK": 0.0}, "added_as_percent_of_the_clean": {"r²SCAN": 0, "PBEsol": 0, "LAK": 0}, "agreement": "The change is within our margin of 3% in every method.", "in_r²SCAN": {"guest's_neighbours_within_1.25_times_its_shortest_bonds_A": {"Al": [2.77, 2.8, 2.8, 2.82, 2.83, 2.83, 2.83, 2.83, 2.85, 2.89, 2.89], "Sc": [3.42]}, "widening_over_the_clean_boundary_A": -0.02, "grains'_slide_from_the_start_A": 0.02, "largest_change_in_a_distance_under_3.5_A_from_the_start_A": 0.02, "guest's_Bader_charge_e": "left out, as the program doubted its basins"}, "notes_on_the_results": {"doubts": ["In r²SCAN and PBEsol and LAK this cell or the clean one lacks the second, refined self-consistent run, so their difference is less sure."]}}, {"guests_per_nm2": 1.89, "guests'_spacing_along_their_rows_and_between_those_A": [4.1, 12.9], "doubts": ["Some of these results are doubtful; see the notes after them."], "results": {"r²SCAN": {"specific_resistance_fOhm_m2": 1.84, "conductance_per_fOhm_m2": 0.2801, "perfect_crystal's_ballistic_conductance_per_fOhm_m2": 0.578, "percent_of_channels_reflected": 51.6, "program's_estimate_of_the_k_sum's_error_in_the_conductance_percent": 0.7}, "PBEsol": {"specific_resistance_fOhm_m2": 1.8, "conductance_per_fOhm_m2": 0.2844, "perfect_crystal's_ballistic_conductance_per_fOhm_m2": 0.581, "percent_of_channels_reflected": 51.1, "program's_estimate_of_the_k_sum's_error_in_the_conductance_percent": 0.7}, "LAK": {"specific_resistance_fOhm_m2": 1.87, "conductance_per_fOhm_m2": 0.2774, "perfect_crystal's_ballistic_conductance_per_fOhm_m2": 0.577, "percent_of_channels_reflected": 51.9, "program's_estimate_of_the_k_sum's_error_in_the_conductance_percent": 0.7}}, "clean_boundary's_specific_resistance_fOhm_m2": {"r²SCAN": 1.79, "PBEsol": 1.76, "LAK": 1.81}, "added_resistance_fOhm_m2": {"r²SCAN": 0.05, "PBEsol": 0.04, "LAK": 0.06}, "added_as_percent_of_the_clean": {"r²SCAN": 3, "PBEsol": 2, "LAK": 3}, "agreement": "The change is within our margin of 3% in some of the methods.", "in_r²SCAN": {"guest's_neighbours_within_1.25_times_its_shortest_bonds_A": {"Al": [2.78, 2.8, 2.8, 2.81, 2.84, 2.84, 2.84, 2.84, 2.84, 2.89, 2.89], "Sc": [3.39]}, "widening_over_the_clean_boundary_A": -0.05, "grains'_slide_from_the_start_A": 0.07, "largest_change_in_a_distance_under_3.5_A_from_the_start_A": 0.08, "guest's_Bader_charge_e": "left out, as the program doubted its basins"}, "notes_on_the_results": {"doubts": ["In r²SCAN and PBEsol and LAK this cell or the clean one lacks the second, refined self-consistent run, so their difference is less sure."]}}], "the_boundary": {"about": "In r²SCAN, for the clean boundary in the periodic bicrystal. A bond joins unlike atoms within 3.61 Å. An atom is disturbed if its neighbours lie, as a root mean square, over a tenth of the shortest bond from their places in either grain.", "lattice_constants_A": [4.087, 4.087, 4.087], "energy_J_m2": 0.948, "excess_volume_A3_per_A2": 0.36, "repeat's_area_A2": 52.8, "the_boundary's_plane_is": "no mirror or glide plane", "disturbed_atoms_per_nm2": 36.0, "net_bonds_missing_per_nm2": 7.6, "shortest_distances_A": {"bicrystal": {"Al–Al": 2.54, "Al–Sc": 2.85, "Sc–Sc": 3.39}, "bulk": {"Al–Al": 2.89, "Al–Sc": 2.89, "Sc–Sc": 4.09}}}, "structure_at_1.89_guests_per_nm2": {"guest's_place_among_the_atoms_between_counted_from_0": 20, "repeat_in_the_plane_A": [[4.0866, 0.0, 0.0], [0.0, 12.923, 0.0]], "lower_crystal": {"fills_the_heights_below_A": 4.199, "vectors_A": [[4.0866, 0.0, 0.0], [0.0, 12.923, 0.0], [0.0, -3.8769, 1.2923]], "atoms_A": [["Sc", 3.065, 3.503, 4.522], ["Al", 5.108, 1.565, 5.168], ["Al", 5.108, 4.149, 6.46], ["Al", 3.065, 2.211, 7.106]]}, "atoms_between_A": [["Al", 3.065, 9.961, 4.525], ["Sc", 3.065, 3.511, 4.53], ["Al", 1.022, 8.03, 5.174], ["Al", 1.022, 1.57, 5.171], ["Al", 3.065, 6.099, 5.823], ["Sc", 3.065, 12.554, 5.821], ["Al", 1.022, 4.164, 6.472], ["Al", 1.022, 10.612, 6.462], ["Al", 3.065, 2.225, 7.11], ["Sc", 3.065, 8.673, 7.128], ["Al", 1.022, 0.275, 7.735], ["Al", 1.022, 6.75, 7.766], ["Al", 3.065, 11.252, 8.38], ["Sc", 3.065, 4.828, 8.425], ["Al", 1.022, 2.866, 9.056], ["Al", 1.022, 9.322, 9.063], ["Sc", 3.065, 0.895, 9.659], ["Al", 3.065, 7.414, 9.75], ["Al", 1.022, 11.882, 10.293], ["Al", 1.022, 5.5, 10.346], ["Ta", 3.065, 9.995, 10.86], ["Al", 3.065, 3.451, 10.988], ["Al", 1.022, 1.516, 11.623], ["Al", 1.022, 8.146, 11.743], ["Al", 3.065, 12.454, 12.272], ["Sc", 3.065, 6.037, 12.315], ["Al", 1.022, 4.049, 12.659], ["Al", 1.022, 10.623, 12.723], ["Sc", 3.065, 2.203, 13.744], ["Al", 1.022, 0.143, 13.96], ["Sc", 3.065, 8.929, 14.081], ["Al", 1.022, 6.783, 14.138], ["Al", 1.022, 4.2, 15.192], ["Al", 1.022, 10.695, 15.388], ["Al", 3.066, 6.205, 15.718], ["Al", 3.066, 12.581, 15.745], ["Al", 1.022, 8.166, 16.385], ["Sc", 1.022, 1.595, 16.462], ["Al", 3.066, 3.555, 16.958], ["Al", 3.066, 9.949, 17.029], ["Sc", 1.022, 5.513, 17.736], ["Al", 1.022, 11.945, 17.783], ["Al", 3.066, 0.957, 18.373], ["Al", 3.066, 7.438, 18.37], ["Al", 1.023, 2.911, 19.005], ["Sc", 1.022, 9.35, 19.06], ["Al", 3.066, 4.846, 19.656], ["Al", 3.066, 11.307, 19.676], ["Sc", 1.023, 0.322, 20.316], ["Al", 1.023, 6.779, 20.326], ["Al", 3.066, 2.26, 20.959], ["Al", 3.066, 8.714, 20.985], ["Sc", 1.023, 4.194, 21.603], ["Al", 1.023, 10.665, 21.634], ["Al", 3.066, 12.598, 22.272], ["Al", 3.066, 6.13, 22.257], ["Al", 1.023, 1.614, 22.913], ["Sc", 1.023, 8.075, 22.92], ["Al", 3.066, 3.549, 23.556], ["Al", 3.066, 10.013, 23.568], ["Al", 1.023, 5.48, 24.203], ["Sc", 1.023, 11.951, 24.217], ["Al", 3.066, 7.417, 24.855], ["Al", 3.066, 0.965, 24.852]], "upper_crystal": {"fills_the_heights_above_A": 25.185, "vectors_A": [[-4.0866, 0.0, 0.0], [0.0, -12.923, 0.0], [0.0, 3.8769, 1.2923]], "atoms_A": [["Sc", 1.023, 9.36, 19.047], ["Al", -1.02, 11.298, 19.693], ["Al", -1.02, 8.714, 20.985], ["Al", 1.023, 10.652, 21.632]]}}, "run_times": ["r²SCAN relaxation between two leads, in our DFT code (108 atoms): 12 s on one H200.", "r²SCAN relaxation of a bicrystal and its third vector, in our DFT code, 4 runs (88 to 176 atoms): 22 to 155 s each on 32 vCPUs (AMD EPYC, AMD EPYC 9755).", "r²SCAN relaxation between two leads, in our DFT code, 2 runs (108 to 216 atoms): 111 to 154 s each on 32 vCPUs (AMD EPYC, AMD EPYC 9755).", "r²SCAN transmission in our DFT code, 2 runs (156 to 312 atoms): 100 to 264 s each on one H100.", "PBEsol transmission in our DFT code, 2 runs (156 to 312 atoms): 93 to 250 s each on one H100.", "LAK transmission in our DFT code, 3 runs (156 to 312 atoms): 126 to 499 s each on one H100.", "r²SCAN transmission in our DFT code (156 atoms): 1,113 s on 32 vCPUs (AMD EPYC 9755).", "PBEsol transmission in our DFT code (156 atoms): 1,074 s on 32 vCPUs (AMD EPYC 9755)."]}